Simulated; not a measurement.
{"formula": "NaCoF4", "space_group": "P2_1/c", "property": "magnetic ground state among collinear orders", "method": {"name": "r²SCAN+U (U = 2.3 eV on Co)", "program": "dft", "known_error": "On oxides and halides with a U in our tests, it told rightly whether a magnet has a net moment or is an antiferromagnet in 158 of 184, missed measured ordered moments by 0.3 μB on average, and gave an order to 10 of 11 that really have none. Its competing phases and elements may have used any of our builds. Put on one zero, their energies agreed within 0.13 meV per atom in nine of ten, but about one magnetic run in fifty ended in another state."}, "notes": ["The moments are spins alone, and a site's is that within a sphere whose radius is about 0.4 of its atom's shortest bond.", "A label such as F1 counts that element's sites, in the structure's order.", "In our tests on five chlorides and bromides, the gap in r²SCAN with a U was up to 1.5 eV too narrow. We have tested no fluoride, whose gap may be several eV too narrow."], "caution": "Some of these results are doubtful; see the notes after them.", "values": {"magnetic_order": "antiferromagnetic", "kind_of_order_is_decided_in_this_method": true, "net_moment_μB_per_formula_unit": 0.0, "site_moments_μB": {"Co": [3.08, -3.08], "F1": [0.16, -0.16]}, "list_of_orders": [{"order": "spins opposed in all of the Co–Co pairs at 3.72 Å, none at 4.95 Å and all at 5.76 Å", "energy_meV_per_magnetic_atom": -60}, {"order": "the ground state's order (spins opposed in all of the Co–Co pairs at 3.72 Å, none at 4.95 Å and none at 5.76 Å)", "energy_meV_per_magnetic_atom": -60}, {"order": "spins opposed in half of the Co–Co pairs at 3.72 Å, none at 4.95 Å and all at 5.76 Å", "energy_meV_per_magnetic_atom": -31}, {"order": "spins opposed in half of the Co–Co pairs at 3.72 Å, all at 4.95 Å and all at 5.76 Å", "energy_meV_per_magnetic_atom": -30}, {"order": "parallel spins", "energy_meV_per_magnetic_atom": 0}]}, "structure": {"cell": {"a": 5.722, "b": 4.947, "c": 5.589, "beta": 108.87}, "sites": [["Na", "2a", 0, 0, 0], ["Co", "2d", 0.5, 0, 0.5], ["F", "4e", 0.193, 0.1493, 0.4007], ["F", "4e", 0.3832, 0.719, 0.6868]], "relaxed_in": "r²SCAN+U (U = 2.3 eV on Co)", "starting_structure": "a calculated one from the Open Quantum Materials Database"}, "ground_state": {"method": "r²SCAN+U", "program": "dft", "energy_above_hull_meV_per_atom": 0}, "notes_on_the_results": {"notes": ["By their coarse meshes of k-points, the list's energies can be several meV off.", "Spins are opposed in all of the Co–Co pairs at 3.73 Å and in none at 4.95 Å. The spins form alternating (001) layers, 2.6 Å apart. The pairs that F bridges at over 140° are Co–F–Co at 3.73 Å (141°), all opposed.", "This is the lowest state found from 11 collinear starts. The list's distances and energies, per Co, are from rougher runs with fewer k-points, on the structure relaxed from parallel spins. With the two compared states relaxed and with the full k-points, this state lies 65 meV per Co below parallel spins. The order that is lowest in the list has no final run to set against this one, so the pattern of the opposed spins is in doubt. The list leaves out further states, from −30 up.", "The electrons with a U may settle in several states, and this is the lowest that a search found in this cell."]}}